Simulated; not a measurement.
{"formula": "RbMgF3", "space_group": "P6_3/mmc", "property": "point defect", "of": {"defect": "Cl on F's site", "site": ["F", "6h", 0.5202, 0.0404, 0.25]}, "method": {"name": "HSE06 supercell at one k-point, with the atoms held where r²SCAN left them after a search in PBEsol, and corrected for its size", "program": "VASP 6.6.1, with our DFT code for the band gap and the permittivities, and pydefect 0.10.1 for the correction"}, "notes": ["An electron that might trap itself beside it wasn't sought.", "The remaining notes are on the crystal's structure and ground state.", "The gap of a halide in r²SCAN is typically 25 to 35% too narrow, by our tests."], "caution": "Some of these results are doubtful; see the notes after them.", "values": {"stable_charges": null, "transition_levels": null}, "structure": {"cell": {"a": 5.827, "c": 14.191}, "sites": [["Rb", "2b", 0, 0, 0.25], ["Rb", "4f", "1/3", "2/3", 0.0977], ["Mg", "2a", 0, 0, 0], ["Mg", "4f", "1/3", "2/3", 0.6528], ["F", "6h", 0.5202, 0.0404, 0.25], ["F", "12k", 0.1659, 0.3318, 0.5797]], "relaxed_in": "r²SCAN", "starting_structure": "a calculated one from the Materials Project"}, "ground_state": {"method": "r²SCAN", "program": "our DFT code", "energy_above_hull_meV_per_atom": 0, "magnetic_order": "none"}, "notes_on_the_results": {"notes": ["Charges from +2 to −2 were calculated, in a supercell of 90 atoms whose images lie 10.1 Å apart. There, at one mean-value k-point, away from Γ, VASP relaxed 16 defect structures with PBEsol, and then, with r²SCAN, the best at each charge that the defect held. A relaxation stops, often at its first step in the second functional, once it is predicted to gain under 4 meV more in the first or 8 meV in the second, and that gain is counted. One that runs out of steps may have up to 50 meV left. The size correction (after Kumagai and Oba) uses a static permittivity of 5.6 to 6.0 by axis. Of two sites it is on the one that is lowest at a charge of 0, by 0.12 eV in PBEsol. Its other charges were started only there, and on another site its levels may differ.", "VASP then ran HSE06 on three of the defect's structures and on the perfect cell, with the atoms held. Those are the states that were stable in r²SCAN or might become so, and the hybrid hasn't tested any other charge. The valence-band top is the perfect cell's highest level, moved by r²SCAN's step from its k-point to the true top, and the gap of 9.3 eV is HSE06's by our DFT code.", "Its levels in HSE06 aren't settled, since not every run finished soundly.", "Counting from the valence-band top, the study from r²SCAN's energies, in the same gap, has (+2/+1) at 0.30 eV; (+1/0) at 1.54 eV.", "These further numbers aren't settled. By HSE06's own states, at +1 and 0, (+1/0) lies 1.34 eV above the valence-band top.", "Another form of this crystal is 4 meV per atom lower, so this one may be unstable to a distortion that this supercell can't hold."], "on_the_method": {"known_error": "This sort of defect wasn't checked systematically, but donors' levels deeper than 0.1 eV were 0.3 eV from measured ones on average, and anion vacancies' 0.5 eV."}}, "run_times": {"this_property": ["Our DFT code, r²SCAN single point (30 atoms, 32 k-points): 17 s on 4 vCPUs (AMD EPYC).", "Our DFT code, HSE06 single point (30 atoms, 32 k-points): 97 s on 16 vCPUs (AMD EPYC).", "Our DFT code, r²SCAN single point with band energies (30 atoms, 50 k-points, bands at 4 k-points): 20 s on 4 vCPUs (AMD EPYC).", "Our DFT code, r²SCAN DFPT Γ-point phonons, permittivity and Born charges with their ground state (30 atoms, 32 k-points, further k-points of its own for the field's response): 47 s on 16 vCPUs (AMD EPYC).", "pydefect, finite-size charge corrections, 15 runs: 2 to 3 s each on 4 vCPUs, summing to 37 s.", "Its runs, timed or not, include those on the perfect crystal, and the semilocal search for the defect's structures."]}}